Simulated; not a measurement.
{"formula": "Na2Ca4ZrNbSi4O17F", "space_group": "P2_1", "property": "refractive index and optical absorption", "method": {"name": "r²SCAN by independent particles, moved to HSE06's gap, without excitons, local fields, phonons or spin–orbit coupling", "program": "dft", "known_error": "In our tests on 54 crystals with direct gaps over 1.2 eV, it missed the refractive index measured below the gap by 3% on average, while Abbe numbers were about a quarter too high, and absorption near the edge was often only half the measured."}, "notes": ["The onsets share the error of HSE06's gap. In our tests on 35 oxides of early transition metals to which it gave over 4 eV, HSE06's gap was always wider than the measured one, mostly an edge of absorption, by 1.0 eV on average.", "Coordinates of k are in the reciprocal axes of the conventional cell.", "The remaining notes are on the crystal's structure and ground state.", "In a wide-gap oxide of Ti, V, Nb, Ta, Mo or W, the gap in r²SCAN is typically 0 to 15% below the measured edge of absorption, by our tests."], "caution": "The crystal's structure or ground state is in some doubt; see the notes after the results.", "values": {"refractive_index_at_long_wavelengths": 1.72, "electronic_permittivity": 2.94, "refractive_index_at_589_nm": 1.74, "refractive_index_at_589_nm_by_polarisation": {"nearly perpendicular to the ab plane": 1.73, "at 3° from a": 1.74, "along b": 1.75}, "birefringence_at_long_wavelengths": 0.018, "birefringence_at_589_nm": 0.02, "abbe_number": 50, "onset_of_direct_absorption_at_1_per_μm_eV": 6.02, "onset_above_band_gap_eV": 0.29, "onset_of_direct_absorption_at_10_per_μm_eV": 6.37, "direct_absorption_at_589_nm_per_μm": 0, "efficiency_of_an_ideal_solar_cell_0.5_μm_thick_by_direct_absorption_percent": 0.0}, "structure": {"cell": {"a": 7.294, "b": 10.259, "c": 10.837, "beta": 108.96}, "sites": [["Na", "2a", 0.0524, 0, 0.3675], ["Na", "2a", 0.1874, 0.1492, 0.122], ["Ca", "2a", 0.0531, 0.3801, 0.3481], ["Ca", "2a", 0.1989, 0.7645, 0.1533], ["Ca", "2a", 0.2989, 0.262, 0.854], ["Ca", "2a", 0.4461, 0.4916, 0.6337], ["Zr", "2a", 0.4467, 0.8734, 0.658], ["Nb", "2a", 0.3037, 0.6346, 0.865], ["Si", "2a", 0.0648, 0.6943, 0.4391], ["Si", "2a", 0.135, 0.4464, 0.0721], ["Si", "2a", 0.3034, 0.956, 0.921], ["Si", "2a", 0.3756, 0.1952, 0.5665], ["O", "2a", 0.0194, 0.7193, 0.2864], ["O", "2a", 0.0641, 0.7022, 0.7777], ["O", "2a", 0.0795, 0.981, 0.9171], ["O", "2a", 0.1151, 0.3209, 0.9814], ["O", "2a", 0.1386, 0.2055, 0.524], ["O", "2a", 0.1521, 0.5524, 0.4903], ["O", "2a", 0.1816, 0.8182, 0.5256], ["O", "2a", 0.2021, 0.5794, 0.0178], ["O", "2a", 0.2716, 0.4192, 0.2219], ["O", "2a", 0.274, 0.4747, 0.7856], ["O", "2a", 0.2912, 0.9586, 0.7678], ["O", "2a", 0.3795, 0.8169, 0.9899], ["O", "2a", 0.4092, 0.3007, 0.4633], ["O", "2a", 0.4191, 0.0819, 0.9961], ["O", "2a", 0.4275, 0.0471, 0.5402], ["O", "2a", 0.4558, 0.6988, 0.7557], ["O", "2a", 0.4784, 0.2524, 0.71], ["F", "2a", 0.2432, 0.9699, 0.2396]], "relaxed_in": "r²SCAN", "starting_structure": "a calculated one from the Materials Project"}, "ground_state": {"method": "r²SCAN", "program": "dft", "energy_above_hull_meV_per_atom": 0, "magnetic_order": "none"}, "notes_on_the_results": {"notes": ["Every transition is moved up by 1.19 eV, which makes the least direct gap 5.73 eV, as in HSE06. That is also its band gap, to within 0.02 eV.", "The transition across r²SCAN's least direct gap, at the zone-boundary point k = (0.5, 0, −0.5), is forbidden or nearly so: its Kane energy 2|p|²/m is under 0.01 eV. The first transition at that point whose mean Kane energy is 1 eV or more lies 0.93 eV higher.", "Some polarisation reaches 1 per μm at 5.84 eV, and at 6.06 eV all of them do, a spread of 0.22 eV. The first polarisation lies along b and the last nearly perpendicular to the bc plane, 90° apart. In between, the strongest absorption falls back to 0.72 per μm, at 5.93 eV.", "Up to 13 eV, the mean ε₂, smoothed by 0.1 eV, has peaks of 2.1 at 6.9 eV and 3.3 at 11.5 eV.", "The remaining notes are on the crystal's structure and ground state.", "Learned potentials relaxed some other structures of this formula and put them higher, and DFT didn't calculate them, so one may still be lower."]}, "run_times": {"this_property": ["HSE06 single point with band energies (60 atoms, 6 k-points, bands at 6 k-points): 43 s on 16 vCPUs (AMD EPYC).", "r²SCAN single point with independent-particle optics (60 atoms, 24 k-points, 437 bands, k·p interpolation between the k-points): 2.1 min on 16 vCPUs (AMD EPYC).", "r²SCAN single point with independent-particle optics (60 atoms, 24 k-points, 1 k-point for the optics, 168 empty bands): 77 s on 16 vCPUs (AMD EPYC).", "Together these used 66 vCPU-minutes."]}}